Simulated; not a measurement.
{"formula": "Hf2RhIrAs2", "space_group": "Pm", "property": "relaxed structure and formation energy", "method": {"name": "r²SCAN", "program": "dft", "known_error": "On compounds other than oxides and halides in our tests, it missed measured formation enthalpies by 0.06 eV per atom and volumes by 1.6% on average. Its competing phases and elements may have used any of our builds. Put on one zero, their energies agreed within 0.13 meV per atom in nine of ten, but about one magnetic run in fifty ended in another state."}, "notes": ["A learned potential took the relaxation's first steps, and DFT finished it. No distortion of lower symmetry was looked for, except any that an order of spins or orbitals brings, so the crystal may be unstable against one.", "The values with spin–orbit coupling rest on a further run, with no atom moved. All the others leave it out.", "The hull is built from a list of measured and predicted phases of these elements, in the same method. Most of those were relaxed by a learned potential and then loosely by DFT, which in a few left the potential's cell as it was.", "In our tests the cohesive energies of 22 transition metals missed by 0.4 eV per atom on average, and a compound carries its elements' errors in proportion.", "A label such as Hf1 counts that element's sites, in the structure's order.", "Our list of phases has no other structure of this formula, so none was compared.", "Its band edges weren't searched for again with spin–orbit coupling, so its gap with that may be too wide. Its two gaps alone don't show whether spin–orbit coupling has inverted the bands."], "caution": "Some of these results are doubtful; see the notes after them.", "structure": {"cell": {"a": 7.436, "b": 4.293, "c": 14.236, "beta": 100.03}, "sites": [["Hf", "1a", 0, 0, 0], ["Hf", "1a", 0.2478, 0, 0.7499], ["Hf", "1a", 0.4981, 0, 0.5008], ["Hf", "1a", 0.7495, 0, 0.2484], ["Hf", "1b", 0.0023, 0.5, 0.5011], ["Hf", "1b", 0.2491, 0.5, 0.2484], ["Hf", "1b", 0.5, 0.5, 0.0011], ["Hf", "1b", 0.7522, 0.5, 0.7512], ["Rh", "1a", 0.1869, 0, 0.5631], ["Rh", "1a", 0.6876, 0, 0.0611], ["Rh", "1a", 0.9374, 0, 0.8135], ["Rh", "1b", 0.1862, 0.5, 0.0614], ["Ir", "1a", 0.4377, 0, 0.3128], ["Ir", "1b", 0.438, 0.5, 0.8132], ["Ir", "1b", 0.6882, 0.5, 0.5628], ["Ir", "1b", 0.9372, 0.5, 0.3131], ["As", "1a", 0.125, 0, 0.3754], ["As", "1a", 0.3744, 0, 0.124], ["As", "1a", 0.6254, 0, 0.8753], ["As", "1a", 0.8756, 0, 0.6258], ["As", "1b", 0.1244, 0.5, 0.8752], ["As", "1b", 0.3746, 0.5, 0.6255], ["As", "1b", 0.6249, 0.5, 0.3752], ["As", "1b", 0.8745, 0.5, 0.1241]], "relaxed_in": "r²SCAN", "before_relaxation": {"source": "a calculated one from the Open Quantum Materials Database", "space_group": "Pm", "cell": {"a": 7.473, "b": 4.315, "c": 14.305, "beta": 100.03}, "sites": [["Hf", "1a", 0, 0, 0], ["Hf", "1a", 0.248, 0, 0.7499], ["Hf", "1a", 0.4982, 0, 0.5008], ["Hf", "1a", 0.7495, 0, 0.2486], ["Hf", "1b", 0.0019, 0.5, 0.501], ["Hf", "1b", 0.2491, 0.5, 0.2486], ["Hf", "1b", 0.4999, 0.5, 0.001], ["Hf", "1b", 0.7519, 0.5, 0.7511], ["Rh", "1a", 0.1868, 0, 0.563], ["Rh", "1a", 0.6876, 0, 0.0613], ["Rh", "1a", 0.9373, 0, 0.8134], ["Rh", "1b", 0.1863, 0.5, 0.0615], ["Ir", "1a", 0.4377, 0, 0.3128], ["Ir", "1b", 0.4378, 0.5, 0.8131], ["Ir", "1b", 0.6881, 0.5, 0.5627], ["Ir", "1b", 0.9372, 0.5, 0.3131], ["As", "1a", 0.1249, 0, 0.3754], ["As", "1a", 0.3744, 0, 0.1242], ["As", "1a", 0.6254, 0, 0.8753], ["As", "1a", 0.8756, 0, 0.6257], ["As", "1b", 0.1242, 0.5, 0.8752], ["As", "1b", 0.3743, 0.5, 0.6253], ["As", "1b", 0.6248, 0.5, 0.3751], ["As", "1b", 0.8746, 0.5, 0.1242]]}}, "values": {"formation_energy_eV_per_atom": -1.037, "energy_above_hull_meV_per_atom": 0, "cohesive_energy_eV_per_atom": 6.21, "band_gap_eV": 0.24, "gap_is_direct": true, "least_direct_gap_eV": 0.24, "density_g_per_cm3": 11.9, "volume_Å3_per_atom": 18.65, "magnetic_order": "none", "formation_energy_with_spin_orbit_eV_per_atom": -1.033, "band_gap_with_spin_orbit_eV": 0.16, "least_direct_gap_with_spin_orbit_eV": 0.16, "dimensions_of_bonding": 3, "is_polar": true, "nearest_neighbours_Å": {"Hf–Rh": 2.61, "Rh–As": 2.61, "Ir–As": 2.62}, "neighbours": {"Hf1": "4 Rh (1 at 2.61 and 3 at 2.62 Å) and 6 As at 3.03 Å", "Hf2, Hf5 and Hf8": "2 Rh at 2.62 Å, 2 Ir at 2.63 to 2.64 Å and 6 As at 3.01 to 3.06 Å", "Hf3, Hf4 and Hf6": "1 Rh at 2.62 to 2.63 Å, 3 Ir at 2.64 Å and 6 As at 3.03 to 3.05 Å", "Hf7": "3 Rh at 2.62 Å, 1 Ir at 2.63 Å and 6 As (3 at 3.02 and 3 at 3.04 Å)", "Rh1, Rh2, Rh3 and Rh4": "4 Hf at 2.61 to 2.63 Å and 4 As at 2.61 to 2.64 Å [RhAs₄ tetrahedron]", "Ir1, Ir2, Ir3 and Ir4": "4 As at 2.62 to 2.65 Å and 4 Hf at 2.63 to 2.64 Å [IrAs₄ tetrahedron]", "As1": "3 Ir at 2.63 Å, 1 Rh at 2.63 Å and 6 Hf (3 at 3.03 and 3 at 3.05 Å)", "As2, As5 and As8": "3 Rh at 2.61 to 2.64 Å, 1 Ir at 2.63 to 2.65 Å and 6 Hf at 3.01 to 3.04 Å", "As3, As4 and As6": "2 Rh at 2.61 to 2.63 Å, 2 Ir at 2.63 to 2.64 Å and 6 Hf at 3.01 to 3.06 Å", "As7": "4 Ir (1 at 2.62 and 3 at 2.63 Å) and 6 Hf (5 at 3.05 and 1 at 3.06 Å)"}, "lowest_mixture_of_other_formulas": [{"formula": "HfIrAs", "space_group": "F-43m", "share_of_atoms": 0.5, "formation_energy_eV_per_atom": -1.0, "structure_is_by_analogy": true}, {"formula": "HfRhAs", "space_group": "F-43m", "share_of_atoms": 0.5, "formation_energy_eV_per_atom": -1.073, "structure_is_from": "Alexandria"}], "energy_above_that_mixture_meV_per_atom": 0}, "notes_on_the_results": {"notes": ["With a gap as narrow as this crystal's, r²SCAN can put the wrong valley lowest, as it does in Ge.", "Through its 6 As, each Hf shares faces with 1 to 4 Rh and 0 to 3 Ir, edges with 12 Hf, and corners with 6 Hf (Hf–As–Hf 180°), 2 to 8 Rh and 4 to 10 Ir. Through its 4 As, each Rh shares faces with 4 Hf, and corners with 12 Hf, 3 to 8 Rh (Rh–As–Rh 109 to 110°) and 4 to 9 Ir. Through its 4 As, each Ir shares faces with 4 Hf, and corners with 12 Hf, 4 to 9 Rh and 3 to 8 Ir (Ir–As–Ir 109 to 110°).", "The formation energy is relative to hcp Hf, fcc Rh, fcc Ir and black As (not its usual form).", "The relaxed crystal is itself among the listed phases, one from OQMD.", "No moments survive from a start with parallel spins.", "The band gap is direct, at Γ.", "In r²SCAN, a gap as narrow as this crystal's is often half the real one, or less."]}, "run_times": {"relaxation_and_ground_state": ["The learned potential PET-MAD, first guess at the structure, which DFT may not use (24 atoms): 8 s on 4 vCPUs (Intel Xeon).", "r²SCAN single point, 4 runs (24 atoms): from 22 s (30 k-points, spin-polarised, light settings) to 38 s (96 k-points) on 16 vCPUs (AMD EPYC), summing to 2.0 min.", "r²SCAN single point, 2 runs (24 atoms, 30 k-points): 38 s (light settings) and 41 s on 4 vCPUs (AMD EPYC).", "r²SCAN relaxation (24 atoms, 40 k-points, 4 steps): 33 s on 16 vCPUs (AMD EPYC).", "r²SCAN single point with band energies, 4 runs (24 atoms, 60 k-points): from 28 s (bands at 8 k-points) to 75 s (bands at 112 k-points) on 16 vCPUs (AMD EPYC), summing to 2.7 min.", "r²SCAN+SOC single point with band energies (24 atoms, 30 k-points, bands at 11 k-points): 86 s on 16 vCPUs (AMD EPYC).", "Together these used 1.9 vCPU-hours."]}}